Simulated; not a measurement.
{"formula": "Ag3SiF7", "space_group": "Cm", "property": "surface energy and band edges", "of": {"face": "(1 1 1)", "terminations": ["Ag, with F at 0.32 Å beneath it as cut", "F, with AgF at 0.11 Å beneath it as cut"]}, "method": {"name": "r²SCAN on a slab", "program": "dft"}, "notes": ["The slab's two sides differ, so its energy and stress are their means, and any pair of numbers is in the order of the terminations.", "The slab is bare and stoichiometric. A learned potential (PET-OMat) chose its cut.", "The remaining notes are on the crystal's structure and ground state.", "r²SCAN puts Cu's and Ag's filled d levels too high, so such a compound's gap is typically 1 to 2 eV too narrow, and can close."], "caution": "Some of these results are doubtful; see the notes after them.", "structure": {"cell": {"a": 7.152, "b": 7.198, "c": 5.945, "beta": 111.52}, "sites": [["Ag", "2a", 0, 0, 0], ["Ag", "4b", 0.0599, 0.2254, 0.4437], ["Si", "2a", 0.5027, 0, 0.9668], ["F", "2a", -0.0767, 0, 0.5881], ["F", "2a", 0.3993, 0, 0.1877], ["F", "2a", 0.6093, 0, 0.7573], ["F", "4b", 0.168, 0.3337, 0.1284], ["F", "4b", 0.3427, 0.1677, 0.8193]], "relaxed_in": "r²SCAN", "starting_structure": "a calculated one from the Alexandria database", "slab": {"atoms": 66, "thickness_A": 19.5, "surface_cell": {"a": 5.07, "b": 9.34, "gamma": 67.5}}}, "values": {"mean_surface_energy_J_per_m2": null, "ionisation_energy_eV": null, "electron_affinity_eV": null}, "ground_state": {"method": "r²SCAN", "program": "dft", "energy_above_hull_meV_per_atom": 26, "magnetic_order": "none"}, "notes_on_the_results": {"notes": ["As cut, the slab seems to have an electric field inside, from a polar cut or from charge that passes between its sides, and it wasn't relaxed. Another termination of this face needn't have one. Such a field tilts a slab's levels, and makes its energy depend on its thickness. So its figures are unreliable, and none is given as a value.", "The cut breaks 13.7 Ag–F (2.30 to 2.65 Å) and 2.3 Si–F (1.71 Å) bonds per nm², besides 6.9 Ag–F (2.69 to 3.00 Å) contacts, for the two new faces together.", "The remaining notes are on the crystal's structure and ground state.", "The crystal's relaxation moved far from the starting structure."], "on_the_method": {"known_error": "None applies, since it gives no value."}}, "run_times": {"this_property": ["The learned potential PET-OMat, first guess at the structure, which DFT may not use (11 atoms): 11 s on 4 vCPUs (AMD EPYC).", "The learned potential PET-OMat, screening and relaxations of candidate slabs, 6 runs (at most 128 atoms): from 2.1 min (1 face) to 7.6 min (13 faces) on 16 vCPUs, summing to 22 min.", "r²SCAN single point, 26 runs: from 22 s (66 atoms, 12 k-points, cell with vacuum) to 9.8 min (77 atoms, 72 k-points, cell with vacuum) on 16 vCPUs, summing to 78 min.", "r²SCAN single point, 7 runs: from 15 s (11 atoms, 80 k-points) to 46 s (44 atoms, 6 k-points, cell with vacuum) on 4 vCPUs (Intel Xeon), summing to 2.5 min.", "r²SCAN relaxation in a fixed cell, 2 runs (9 k-points, cell with vacuum): 62 s (44 atoms, 12 steps) and 97 s (66 atoms, 9 steps) on 16 vCPUs (Intel Xeon).", "r²SCAN single point with band energies (66 atoms, 12 k-points, bands at 29 k-points, cell with vacuum): 2.4 min on 16 vCPUs (Intel Xeon).", "r²SCAN single point with band energies, 2 runs (11 atoms, bands at 1 k-point): 11 s (45 k-points) and 14 s (75 k-points) on 4 vCPUs (Intel Xeon).", "HSE06 single point with band energies (11 atoms, 75 k-points, bands at 2 k-points): 26 s on 16 vCPUs (Intel Xeon).", "HSE06 single point (44 atoms, 6 k-points, cell with vacuum): 2.1 min on 16 vCPUs (Intel Xeon).", "Together these used 29 vCPU-hours.", "These runs were for 10 cuts of its faces together."]}}